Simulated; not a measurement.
{"formula": "Eu2VSbO7", "space_group": "Ima2", "property": "plasma frequency and Fermi velocity", "method": {"name": "r²SCAN", "program": "The DFT code and BoltzTraP2 26.3.1", "known_error": "In our tests on 28 metals, its plasma frequencies missed the measured ones by 13% in the median and were mostly too high, most of all in the magnets Fe and FeSn, at 1.7 and 2.6 times the measured."}, "notes": ["BoltzTraP2 interpolated the bands from 865 irreducible k-points. The sums over the Fermi surface are at 300 K, without spin–orbit coupling. The plasma frequency is Drude's, unscreened. All electrons are taken to have one mean free path λ, which isn't calculated. Correlations that make electrons heavier are left out.", "r²SCAN puts europium's filled 4f states too high, so the real crystal may be a semiconductor, with no Fermi surface.", "These are the figures of the magnetic order that is given, and can change much with that order.", "The remaining notes are on the crystal's structure and ground state.", "r²SCAN can make the volume of a compound of divalent Eu 5% too small. It also binds trivalent Eu too weakly, by about 0.6 eV for each Eu atom beyond its usual error, in our test against measurement.", "r²SCAN can give a metal moments that are too large, or that the real one lacks, and can choose the wrong order."], "caution": "The crystal's structure or ground state is in some doubt; see the notes after the results.", "values": {"plasma_frequency_eV": 0.52, "rms_fermi_velocity_1e5_m_per_s": 0.34, "resistivity_times_mean_free_path_1e-16_ohm_m2": 72.0, "lowest_plasma_frequency_eV": 0.33, "highest_plasma_frequency_eV": 0.69, "resistivity_times_mean_free_path_along_best_axis_1e-16_ohm_m2": 48.1, "resistivity_times_mean_free_path_along_worst_axis_1e-16_ohm_m2": 131, "spin_polarisation_of_current_percent": 100}, "structure": {"cell": {"a": 7.391, "b": 10.363, "c": 7.266}, "sites": [["Eu", "4a", 0, 0, 0], ["Eu", "4b", 0.25, 0.2496, 0.2504], ["V", "4b", 0.25, 0.7463, 0.7333], ["Sb", "4a", 0, 0, 0.5], ["O", "4b", 0.25, 0.0767, 0.5007], ["O", "4b", 0.25, 0.1231, -0.0002], ["O", "4b", 0.25, 0.6844, 0.5043], ["O", "8c", 0.0474, 0.6258, 0.8004], ["O", "8c", 0.0514, 0.625, 0.2]], "relaxed_in": "r²SCAN", "starting_structure": "a guess, made by putting other elements into another crystal's structure, and relaxing or resizing it with learned potentials"}, "ground_state": {"method": "r²SCAN", "program": "dft", "energy_above_hull_meV_per_atom": 13, "magnetic_order": "ferromagnetic"}, "notes_on_the_results": {"notes": ["The plasma frequency is 0.69 eV along c, 0.46 along a and 0.33 along b, with a root mean square of 0.52.", "The resistivity times λ is 48.1 × 10⁻¹⁶ Ω m² along c, 75.4 along a and 131 along b, with a harmonic mean of 72.0.", "The mean plasma frequency is 0.52 eV for the majority spin and 0.00 eV for the minority spin, which add in squares. In these sums the two spins have 1.11 and 0.00 states per eV and atom. With one relaxation time, the current's spin polarisation is 100%, in favour of the majority spin.", "The remaining notes are on the crystal's structure and ground state.", "Its Eu has a moment of about 6 μB, which marks it as trivalent, or nearly so. The real trivalent ion has no moment in its ground state, since its orbital moment, which is left out here, cancels its spin. r²SCAN also puts its one empty majority-spin 4f level at or just above the Fermi level, which closes any real gap or makes it far too narrow.", "The ground state's Fermi level lies about 0.1 eV above a gap of about 0.4 eV, with 2 electrons between them for every 22 atoms. r²SCAN puts europium's filled 4f states too high, which often closes a gap, and then makes its magnetic order unreliable. In that functional the crystal's electrons nearly fill whole bands, so the real one may well be a semiconductor."]}, "run_times": {"this_property": ["r²SCAN single point with band energies, 9 runs (22 atoms, 7×7×7 k-mesh, spin-polarised): from 90 s (bands at 58 k-points) to 4.4 min (bands at 320 k-points) on 16 vCPUs, summing to 26 min.", "BoltzTraP2, band interpolation and Boltzmann transport, 4 runs (22 atoms, 9 bands): from 3 s (58 irreducible k-points) to 6 s (865 irreducible k-points) on 4 vCPUs (AMD EPYC), summing to 16 s.", "Together these used 6.9 vCPU-hours."]}}